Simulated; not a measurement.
{"formula": "KCuSnCl6", "space_group": "P-31c", "property": "Bader charges", "method": {"name": "r²SCAN+rVV10, with Bader's analysis of the density", "program": "our DFT code", "known_error": "In our tests on over 100 crystals, our DFT code's and VASP's mean charges of an element differed by 0.01 e in the median, and by about 0.3 e at most, in perchlorates, where our DFT code's match a calculation with all the electrons."}, "notes": ["A Bader charge is not an oxidation state: in a salt it's usually smaller, and in an alloy it also counts how the atoms share the space.", "Our own script averages the atoms' charges, and gives any maximum of the density on a bond between two like atoms of a non-metal or metalloid to those atoms.", "The values leave out spin–orbit coupling.", "The remaining notes are on the crystal's structure and ground state.", "r²SCAN binds monovalent Cu in halides too weakly against divalent Cu and the metal, by 0.3 to 0.5 eV for each Cu atom in our tests against measurement. So it makes the real CuCl, CuBr and CuI unstable, and halides with less Cu too stable.", "r²SCAN+rVV10 puts Cu's and Ag's filled d levels too high, so such a compound's gap is typically 1 to 2 eV too narrow, and can close."], "structure": {"cell": {"a": 6.46, "c": 13.396}, "sites": [["K", "2b", 0, 0, 0], ["Cu", "2c", "1/3", "2/3", 0.25], ["Sn", "2d", "2/3", "1/3", 0.25], ["Cl", "12i", 0.0059, 0.3714, 0.645]], "relaxed_in": "r²SCAN+rVV10", "starting_structure": "a calculated one from the Alexandria database"}, "values": {"mean_charges_e": {"K": 0.87, "Cu": 0.74, "Sn": 2.11, "Cl": -0.62}, "mean_basin_volumes_Å3": {"K": 21.6, "Cu": 12.1, "Sn": 12.8, "Cl": 31.7}}, "ground_state": {"method": "r²SCAN+rVV10", "program": "our DFT code", "energy_above_hull_meV_per_atom": 49, "magnetic_order": "none"}, "notes_on_the_results": {"notes": ["The basins leave out 2% of the cell, where the density is under 0.001 electrons per bohr³."]}, "run_times": {"this_property": ["Our DFT code, r²SCAN+rVV10 single point with Bader charges (18 atoms, 108 k-points): 15 s on 16 vCPUs (Intel Xeon)."]}}